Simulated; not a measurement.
{"formula": "Fe2BP3O12", "space_group": "P6_3/m", "property": "the gap and the moments in a hybrid functional", "method": {"name": "a hybrid functional, starting from the crystal as relaxed in r²SCAN+U (U = 2.5 eV on Fe)", "program": "dft", "settings": {"hybrid": "PBE0"}, "run_in": "PBE0", "as_run": ["The DFT code calculated the crystal as relaxed in r²SCAN+U, with no atom moved and in its magnetic order, in PBE0, which has 25% exact exchange at every range, with the rest of exchange and correlation from PBE."], "in_general": "Bands and any moments are made self-consistent in the hybrid from the ground state's magnetic order, with atoms held and without spin–orbit coupling. The less a crystal screens, the more exact exchange it needs. In our tests against 125 nonmagnetic solids' measured gaps, HSE06 was mostly nearer where PBE0 gave under 5 eV, which averaged 0.5 too wide. PBE0 was nearer above. Beyond 6.5 eV both fell short. The DFT code gives the levels and the moments, and our own scripts find the band edges among them."}, "notes": ["The DFT code calculated the crystal as relaxed in r²SCAN+U, with no atom moved and in its magnetic order, in PBE0, which has 25% exact exchange at every range, with the rest of exchange and correlation from PBE."], "structure": {"cell": {"a": 8.037, "c": 7.44}, "sites": [["Fe", "4f", "1/3", "2/3", 0.0485], ["B", "2a", 0, 0, 0.25], ["P", "6h", 0.3601, 0.0452, 0.25], ["O", "6h", 0.0577, 0.1903, 0.25], ["O", "6h", 0.1251, 0.5219, 0.25], ["O", "12i", 0.1629, 0.7298, 0.5798]], "relaxed_in": "r²SCAN+U (U = 2.5 eV on Fe)", "starting_structure": "a measured one from the Crystallography Open Database"}, "values": {"band_gap_by_PBE0_in_eV": 4.89}, "notes_on_the_results": {"notes": ["Band gap (PBE0): 4.89 eV, indirect, from L to Γ. The least direct gap is 4.93 eV, at A. r²SCAN+U's own gap is 2.99 eV, and its least direct gap is 3.01 eV.", "Moments in PBE0: Fe 4.06 (4.02 before) μB, with a net moment of 0.00 μB per formula unit."]}, "run_times": {"this_calculation": ["PBE0 single point with band energies (36 atoms, 3×3×3 k-mesh, bands at 4 k-points, spin-polarised): 95 s on 16 vCPUs (AMD EPYC)."]}}